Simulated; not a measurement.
{"series": "XPS lines: S in place of the N on the dangling bonds in a stack of Al₂O₃ on Al₀.₂₅Ga₀.₇₅N(0001)", "what_changes": "the site. The atom with the hole differs too, as each member says", "about": "These values are gathered from the members' own records, and the series may have further members that aren't given here. A pair of members is compared in the methods that have both. The methods disagree on it if two put it in opposite orders, each by more than any stated margin, and it's otherwise too close to tell if one is within that margin. Signs are counted likewise. A percentage is null where the mean size is within the margin. Agreement between methods doesn't show that they're right.", "quantities": [{"quantity": "the change that the defect makes in an atom's Al 2p binding energy, in eV, with the defect in charge 0", "methods_and_checks": ["XPS binding energies by ΔSCF in VASP 6.6.1, with plane waves to 420 eV and PAW potentials, in the screened hybrid HSE06, the meta-GGA r²SCAN and the GGA PBEsol, each self-consistent. A binding energy is the total energy with one core electron taken from one atom, less the ground state's, with the atoms held. The valence electrons relax about the hole. The hole is spherical and has no spin, and the other core electrons are frozen, so there are no multiplets, spin–orbit splittings, satellites or widths. The structures were relaxed beforehand in our DFT code's HSE06. The runs have the one k-point (¼, ¼, ¼). The electron leaves the cell, and the hole's periodic images are removed by this study's own solution of Komsa and Pasquarello's model, with the layers' calculated optical permittivities. That leaves a lone hole at its nearest interface, with the thick layer on each side going on for ever, and with any layer of under 8.5 Å between them as it is. No layer has free carriers. The defect has the lowest form that a search found near its site, from starts that were built by rule or proposed by learned potentials. It's named as it was built, and its bonds show what it became. Only a few of the added and near atoms have a hole. Most near ones were picked for a bond to an added atom or for the largest change of their potential in our DFT code, so they aren't typical. Each charge has the spin that a search for lower electronic states found in our DFT code, and keeps it with the hole. Of the charges that stayed at the defect, those given are up to three that HSE06 has lowest as the Fermi level crosses the gap of Al₀.₂₅Ga₀.₇₅N, with the one at its top, and the neutral one of a bare O vacancy. None under −4 was tried, and those over +4 only for some impurities and added protons. The defect's own images are removed by that model too, with static permittivities, and its cell is lined up with the clean stack at the far atoms. Each binding energy is calculated as a difference from the same line in a gas, and put on an absolute scale by the measured Al 2p at 79.33 eV in Al(C₅H₇O₂)₃ (as given in Schaaf, Lawrence Berkeley Laboratory preprint LBL-4176, 1975, on an old scale that is probably about 0.2 eV low). A shift uses no measured value. The valence edge of Al₀.₂₅Ga₀.₇₅N is its bulk's, at the layer's middle in the clean stack, in each functional's own bands, and a crystal's includes spin–orbit coupling. Its distance from this cell's last filled level is our DFT code's, with r²SCAN's for PBEsol. A measurement from the Fermi level is higher by that level's height over the edge. Against measurements, this study's HSE06 values (r²SCAN's at metals) were off on average by 0.32 eV (28.4%) in 55 shifts of atoms at interfaces or defects (with the right sign in 50 of the 51 of 0.3 eV or more), 0.33 eV (12.1%) in 16 shifts between layers (with the right sign in 16 of the 16 of 0.3 eV or more) and 0.42 eV (42% of a typical shift of 1 eV) in 38 lines counted from another element's or from a metal's Fermi level. Our marks are 25% with nine right signs in ten for each of the first two groups, and 0.5 eV for the third. By those, the first misses. Without GeO₂'s values, whose miss led us to change Ge's PAW file, the first group was 0.29 eV (26.6%) off, and the first misses. 49 more measured values have no calculated one. A measured peak's assignment to a bonding is itself often inferred, and some were measured on another shell, as Ga's and Ge's 3d. As a test of the frozen core, HSE06's shifts between gas molecules were set against all-electron ΔSCF in PySCF: Al 2p was, on average over 2 shifts, 0.15 eV (12%) off. Each value is one atom's, in one small model, and atoms of one bonding differ by a few tenths of an eV in a glass. The core is frozen but for the hole."], "members": [{"member": "a dangling bond on N, backed by three Al, with S in place of the N (built at H168 and N6), 0.7 Å into the Al₀.₂₅Ga₀.₇₅N from interface 2: Al27, bonded to the added S, with bonds to three N and one S", "HSE06": -0.02, "r²SCAN": -0.03, "PBEsol": -0.03}, {"member": "a dangling bond on N, backed by two Ga and one Al, with S in place of the N (built at H167 and N4), 0.6 Å into the Al₀.₂₅Ga₀.₇₅N from interface 2: Al22, bonded to the added S, with bonds to three N and one S", "HSE06": 0.04, "r²SCAN": 0.02, "PBEsol": 0.02}], "agreement": {"margin": 0.1, "all methods": {"on_each_member's_sign": {"agree": 0, "disagree": 0, "too_close_to_tell": 2}, "on_each_pair's_order": {"agree": 0, "disagree": 0, "too_close_to_tell": 1}}, "r²SCAN against HSE06": {"on_each_member's_sign": {"agree": 0, "disagree": 0, "too_close_to_tell": 2}, "on_each_pair's_order": {"agree": 0, "disagree": 0, "too_close_to_tell": 1}, "mean_difference": -0.015, "mean_absolute_difference_as_percent_of_the_mean_size": null, "mean_absolute_difference_in_changes_between_members_as_percent_of_their_mean_size": null}, "PBEsol against HSE06": {"on_each_member's_sign": {"agree": 0, "disagree": 0, "too_close_to_tell": 2}, "on_each_pair's_order": {"agree": 0, "disagree": 0, "too_close_to_tell": 1}, "mean_difference": -0.015, "mean_absolute_difference_as_percent_of_the_mean_size": null, "mean_absolute_difference_in_changes_between_members_as_percent_of_their_mean_size": null}}}, {"quantity": "the change that the defect makes in an atom's O 1s binding energy, in eV, with the defect in charge 0", "methods_and_checks": ["XPS binding energies by ΔSCF in VASP 6.6.1, with plane waves to 420 eV and PAW potentials, in the screened hybrid HSE06, the meta-GGA r²SCAN and the GGA PBEsol, each self-consistent. A binding energy is the total energy with one core electron taken from one atom, less the ground state's, with the atoms held. The valence electrons relax about the hole. The hole is spherical and has no spin, and the other core electrons are frozen, so there are no multiplets, spin–orbit splittings, satellites or widths. The structures were relaxed beforehand in our DFT code's HSE06. The runs have the one k-point (¼, ¼, ¼). The electron leaves the cell, and the hole's periodic images are removed by this study's own solution of Komsa and Pasquarello's model, with the layers' calculated optical permittivities. That leaves a lone hole at its nearest interface, with the thick layer on each side going on for ever, and with any layer of under 8.5 Å between them as it is. No layer has free carriers. The defect has the lowest form that a search found near its site, from starts that were built by rule or proposed by learned potentials. It's named as it was built, and its bonds show what it became. Only a few of the added and near atoms have a hole. Most near ones were picked for a bond to an added atom or for the largest change of their potential in our DFT code, so they aren't typical. Each charge has the spin that a search for lower electronic states found in our DFT code, and keeps it with the hole. Of the charges that stayed at the defect, those given are up to three that HSE06 has lowest as the Fermi level crosses the gap of Al₀.₂₅Ga₀.₇₅N, with the one at its top, and the neutral one of a bare O vacancy. None under −4 was tried, and those over +4 only for some impurities and added protons. The defect's own images are removed by that model too, with static permittivities, and its cell is lined up with the clean stack at the far atoms. Each binding energy is calculated as a difference from the same line in a gas, and put on an absolute scale by the measured O 1s at 539.9 eV in H₂O (as given in Huang, J. Chem. Theory Comput., 20, 7990, 2024). A shift uses no measured value. The valence edge of Al₀.₂₅Ga₀.₇₅N is its bulk's, at the layer's middle in the clean stack, in each functional's own bands, and a crystal's includes spin–orbit coupling. Its distance from this cell's last filled level is our DFT code's, with r²SCAN's for PBEsol. A measurement from the Fermi level is higher by that level's height over the edge. Against measurements, this study's HSE06 values (r²SCAN's at metals) were off on average by 0.32 eV (28.4%) in 55 shifts of atoms at interfaces or defects (with the right sign in 50 of the 51 of 0.3 eV or more), 0.33 eV (12.1%) in 16 shifts between layers (with the right sign in 16 of the 16 of 0.3 eV or more) and 0.42 eV (42% of a typical shift of 1 eV) in 38 lines counted from another element's or from a metal's Fermi level. Our marks are 25% with nine right signs in ten for each of the first two groups, and 0.5 eV for the third. By those, the first misses. Without GeO₂'s values, whose miss led us to change Ge's PAW file, the first group was 0.29 eV (26.6%) off, and the first misses. 49 more measured values have no calculated one. A measured peak's assignment to a bonding is itself often inferred, and some were measured on another shell, as Ga's and Ge's 3d. Of the shifts in the first two groups, O's 12 were 0.50 eV (32.1%) off. As a test of the frozen core, HSE06's shifts between gas molecules were set against all-electron ΔSCF in PySCF: O 1s was, on average over 15 shifts, 0.02 eV (1%) off. Each value is one atom's, in one small model, and atoms of one bonding differ by a few tenths of an eV in a glass. The core is frozen but for the hole."], "members": [{"member": "a dangling bond on N, backed by three Al, with S in place of the N (built at H168 and N6), 0.7 Å into the Al₀.₂₅Ga₀.₇₅N from interface 2: O216, 2.9 Å from the defect's centre, with bonds to three Al", "HSE06": -0.19, "r²SCAN": -0.19, "PBEsol": -0.17}, {"member": "a dangling bond on N, backed by two Ga and one Al, with S in place of the N (built at H167 and N4), 0.6 Å into the Al₀.₂₅Ga₀.₇₅N from interface 2: O264, 2.9 Å from the defect's centre, with bonds to three Al", "HSE06": -0.19, "r²SCAN": -0.2, "PBEsol": -0.17}], "agreement": {"margin": 0.1, "all methods": {"on_each_member's_sign": {"agree": 2, "disagree": 0}, "on_each_pair's_order": {"agree": 0, "disagree": 0, "too_close_to_tell": 1}}, "r²SCAN against HSE06": {"on_each_member's_sign": {"agree": 2, "disagree": 0}, "on_each_pair's_order": {"agree": 0, "disagree": 0, "too_close_to_tell": 1}, "mean_difference": -0.005, "mean_absolute_difference_as_percent_of_the_mean_size": 2.6, "mean_absolute_difference_in_changes_between_members_as_percent_of_their_mean_size": null}, "PBEsol against HSE06": {"on_each_member's_sign": {"agree": 2, "disagree": 0}, "on_each_pair's_order": {"agree": 0, "disagree": 0, "too_close_to_tell": 1}, "mean_difference": 0.02, "mean_absolute_difference_as_percent_of_the_mean_size": 10.5, "mean_absolute_difference_in_changes_between_members_as_percent_of_their_mean_size": null}}}, {"quantity": "the added atom's S 2p₃/₂ binding energy from the valence edge of Al₀.₂₅Ga₀.₇₅N, in eV, with the defect in charge 0", "methods_and_checks": ["XPS binding energies by ΔSCF in VASP 6.6.1, with plane waves to 420 eV and PAW potentials, in the screened hybrid HSE06, the meta-GGA r²SCAN and the GGA PBEsol, each self-consistent. A binding energy is the total energy with one core electron taken from one atom, less the ground state's, with the atoms held. The valence electrons relax about the hole. The hole is spherical and has no spin, and the other core electrons are frozen, so there are no multiplets, spin–orbit splittings, satellites or widths. The structures were relaxed beforehand in our DFT code's HSE06. The runs have the one k-point (¼, ¼, ¼). The electron leaves the cell, and the hole's periodic images are removed by this study's own solution of Komsa and Pasquarello's model, with the layers' calculated optical permittivities. That leaves a lone hole at its nearest interface, with the thick layer on each side going on for ever, and with any layer of under 8.5 Å between them as it is. No layer has free carriers. The defect has the lowest form that a search found near its site, from starts that were built by rule or proposed by learned potentials. It's named as it was built, and its bonds show what it became. Only a few of the added and near atoms have a hole. Most near ones were picked for a bond to an added atom or for the largest change of their potential in our DFT code, so they aren't typical. Each charge has the spin that a search for lower electronic states found in our DFT code, and keeps it with the hole. Of the charges that stayed at the defect, those given are up to three that HSE06 has lowest as the Fermi level crosses the gap of Al₀.₂₅Ga₀.₇₅N, with the one at its top, and the neutral one of a bare O vacancy. None under −4 was tried, and those over +4 only for some impurities and added protons. The defect's own images are removed by that model too, with static permittivities, and its cell is lined up with the clean stack at the far atoms. Each binding energy is calculated as a difference from the same line in a gas, and put on an absolute scale by the measured S 2p₃/₂ at 170.2 eV in H₂S (as given in Jolly, Lawrence Berkeley Laboratory report LBL-2565, 1974). A shift uses no measured value. The valence edge of Al₀.₂₅Ga₀.₇₅N is its bulk's, at the layer's middle in the clean stack, in each functional's own bands, and a crystal's includes spin–orbit coupling. Its distance from this cell's last filled level is our DFT code's, with r²SCAN's for PBEsol. A measurement from the Fermi level is higher by that level's height over the edge. Against measurements, this study's HSE06 values (r²SCAN's at metals) were off on average by 0.32 eV (28.4%) in 55 shifts of atoms at interfaces or defects (with the right sign in 50 of the 51 of 0.3 eV or more), 0.33 eV (12.1%) in 16 shifts between layers (with the right sign in 16 of the 16 of 0.3 eV or more) and 0.42 eV (42% of a typical shift of 1 eV) in 38 lines counted from another element's or from a metal's Fermi level. Our marks are 25% with nine right signs in ten for each of the first two groups, and 0.5 eV for the third. By those, the first misses. Without GeO₂'s values, whose miss led us to change Ge's PAW file, the first group was 0.29 eV (26.6%) off, and the first misses. 49 more measured values have no calculated one. A measured peak's assignment to a bonding is itself often inferred, and some were measured on another shell, as Ga's and Ge's 3d. As a test of the frozen core, HSE06's shifts between gas molecules were set against all-electron ΔSCF in PySCF: S 2p was, on average over 2 shifts, 0.52 eV (7%) too large. Each value is one atom's, in one small model, and atoms of one bonding differ by a few tenths of an eV in a glass. The core is frozen but for the hole."], "members": [{"member": "a dangling bond on N, backed by three Al, with S in place of the N (built at H168 and N6), 0.7 Å into the Al₀.₂₅Ga₀.₇₅N from interface 2: S286, added, with bonds to three Al", "HSE06": 159.75, "r²SCAN": 160.26, "PBEsol": 160.61}, {"member": "a dangling bond on N, backed by three Ga, with S in place of the N (built at H166 and N1), 0.5 Å into the Al₀.₂₅Ga₀.₇₅N from interface 2: S286, added, with bonds to three Ga", "HSE06": 160.03, "r²SCAN": 160.53, "PBEsol": 160.88}, {"member": "a dangling bond on N, backed by two Ga and one Al, with S in place of the N (built at H167 and N4), 0.6 Å into the Al₀.₂₅Ga₀.₇₅N from interface 2: S286, added, with bonds to two Ga and one Al", "HSE06": 159.91, "r²SCAN": 160.41, "PBEsol": 160.77}], "agreement": {"margin": 0.1, "all methods": {"on_each_member's_sign": {"agree": 3, "disagree": 0}, "on_each_pair's_order": {"agree": 3, "disagree": 0}}, "r²SCAN against HSE06": {"on_each_member's_sign": {"agree": 3, "disagree": 0}, "on_each_pair's_order": {"agree": 3, "disagree": 0}, "mean_difference": 0.503, "mean_absolute_difference_as_percent_of_the_mean_size": 0.3, "mean_absolute_difference_in_changes_between_members_as_percent_of_their_mean_size": 3.6}, "PBEsol against HSE06": {"on_each_member's_sign": {"agree": 3, "disagree": 0}, "on_each_pair's_order": {"agree": 3, "disagree": 0}, "mean_difference": 0.857, "mean_absolute_difference_as_percent_of_the_mean_size": 0.5, "mean_absolute_difference_in_changes_between_members_as_percent_of_their_mean_size": 3.6}}}, {"quantity": "the change that the defect makes in an atom's Ga 2p binding energy, in eV, with the defect in charge 0", "methods_and_checks": ["XPS binding energies by ΔSCF in VASP 6.6.1, with plane waves to 420 eV and PAW potentials, in the screened hybrid HSE06, the meta-GGA r²SCAN and the GGA PBEsol, each self-consistent. A binding energy is the total energy with one core electron taken from one atom, less the ground state's, with the atoms held. The valence electrons relax about the hole. The hole is spherical and has no spin, and the other core electrons are frozen, so there are no multiplets, spin–orbit splittings, satellites or widths. The structures were relaxed beforehand in our DFT code's HSE06. The runs have the one k-point (¼, ¼, ¼). The electron leaves the cell, and the hole's periodic images are removed by this study's own solution of Komsa and Pasquarello's model, with the layers' calculated optical permittivities. That leaves a lone hole at its nearest interface, with the thick layer on each side going on for ever, and with any layer of under 8.5 Å between them as it is. No layer has free carriers. The defect has the lowest form that a search found near its site, from starts that were built by rule or proposed by learned potentials. It's named as it was built, and its bonds show what it became. Only a few of the added and near atoms have a hole. Most near ones were picked for a bond to an added atom or for the largest change of their potential in our DFT code, so they aren't typical. Each charge has the spin that a search for lower electronic states found in our DFT code, and keeps it with the hole. Of the charges that stayed at the defect, those given are up to three that HSE06 has lowest as the Fermi level crosses the gap of Al₀.₂₅Ga₀.₇₅N, with the one at its top, and the neutral one of a bare O vacancy. None under −4 was tried, and those over +4 only for some impurities and added protons. The defect's own images are removed by that model too, with static permittivities, and its cell is lined up with the clean stack at the far atoms. Each binding energy is calculated as a difference from the same line in a gas. A shift uses no measured value. The valence edge of Al₀.₂₅Ga₀.₇₅N is its bulk's, at the layer's middle in the clean stack, in each functional's own bands, and a crystal's includes spin–orbit coupling. Its distance from this cell's last filled level is our DFT code's, with r²SCAN's for PBEsol. A measurement from the Fermi level is higher by that level's height over the edge. Against measurements, this study's HSE06 values (r²SCAN's at metals) were off on average by 0.32 eV (28.4%) in 55 shifts of atoms at interfaces or defects (with the right sign in 50 of the 51 of 0.3 eV or more), 0.33 eV (12.1%) in 16 shifts between layers (with the right sign in 16 of the 16 of 0.3 eV or more) and 0.42 eV (42% of a typical shift of 1 eV) in 38 lines counted from another element's or from a metal's Fermi level. Our marks are 25% with nine right signs in ten for each of the first two groups, and 0.5 eV for the third. By those, the first misses. Without GeO₂'s values, whose miss led us to change Ge's PAW file, the first group was 0.29 eV (26.6%) off, and the first misses. 49 more measured values have no calculated one. A measured peak's assignment to a bonding is itself often inferred, and some were measured on another shell, as Ga's and Ge's 3d. Of the shifts in the first two groups, Ga's 6 were 0.39 eV (55%) off, too small. As a test of the frozen core, HSE06's shifts between gas molecules were set against all-electron ΔSCF in PySCF: Ga 2p was, on average over 2 shifts, 0.08 eV (5%) too large. Each value is one atom's, in one small model, and atoms of one bonding differ by a few tenths of an eV in a glass. The core is frozen but for the hole."], "members": [{"member": "a dangling bond on N, backed by three Ga, with S in place of the N (built at H166 and N1), 0.5 Å into the Al₀.₂₅Ga₀.₇₅N from interface 2: Ga17, bonded to the added S, with bonds to three N and one S", "HSE06": 0.07, "r²SCAN": 0.07, "PBEsol": 0.06}, {"member": "a dangling bond on N, backed by two Ga and one Al, with S in place of the N (built at H167 and N4), 0.6 Å into the Al₀.₂₅Ga₀.₇₅N from interface 2: Ga19, bonded to the added S, with bonds to three N and one S", "HSE06": 0.07, "r²SCAN": 0.07, "PBEsol": 0.06}], "agreement": {"margin": 0.1, "all methods": {"on_each_member's_sign": {"agree": 0, "disagree": 0, "too_close_to_tell": 2}, "on_each_pair's_order": {"agree": 0, "disagree": 0, "too_close_to_tell": 1}}, "r²SCAN against HSE06": {"on_each_member's_sign": {"agree": 0, "disagree": 0, "too_close_to_tell": 2}, "on_each_pair's_order": {"agree": 0, "disagree": 0, "too_close_to_tell": 1}, "mean_difference": 0.0, "mean_absolute_difference_as_percent_of_the_mean_size": null, "mean_absolute_difference_in_changes_between_members_as_percent_of_their_mean_size": null}, "PBEsol against HSE06": {"on_each_member's_sign": {"agree": 0, "disagree": 0, "too_close_to_tell": 2}, "on_each_pair's_order": {"agree": 0, "disagree": 0, "too_close_to_tell": 1}, "mean_difference": -0.01, "mean_absolute_difference_as_percent_of_the_mean_size": null, "mean_absolute_difference_in_changes_between_members_as_percent_of_their_mean_size": null}}}]}